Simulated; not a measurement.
{"formula": "K4Ru(NO2)6", "space_group": "R-3", "property": "infrared spectrum", "method": {"name": "r²SCAN, from the harmonic vibrations at Γ and the Born charges", "program": "dft", "known_error": "In our tests of r²SCAN on 200 measured infrared and Raman lines of 41 crystals, half of the frequencies were within 1.6% and nine in ten within 7%, soft ones worst, but no intensity was compared with a measurement."}, "notes": ["By symmetry, the optical modes are 11Ag + 11Eg, seen in Raman spectra alone; and 11Au + 11Eu, seen in infrared spectra alone.", "Only a few kinds of bond are examined in naming a mode's motion, so it may also stretch others.", "The lines are at their harmonic, transverse frequencies. Stability away from Γ wasn't calculated. Intensities are areas, averaged over directions and for a mole of the formula as it's written. A relative one has the largest as 100, and is null where symmetry forbids the line. Brackets give the direction of the field that is absorbed. Only the main shares of the kinetic energy are given.", "The remaining notes are on the crystal's structure and ground state.", "The gap in r²SCAN is typically 20 to 30% too narrow, by our tests."], "values": {"infrared_active_lines": 22, "strongest_line_cm-1": 1343, "its_intensity_km_per_mol": 3713, "total_intensity_km_per_mol": 9636, "highest_polar_longitudinal_frequency_cm-1": 1389, "lines": [{"frequency_cm-1": 70, "symmetry": "Eu (⊥ c)", "relative_intensity": 2, "raman_active": false, "kinetic_energy": "O 50%, K 47%"}, {"frequency_cm-1": 76, "symmetry": "Ag", "relative_intensity": null, "raman_active": true, "kinetic_energy": "O 71%, N 18%", "motion": "shifts NO₂ groups"}, {"frequency_cm-1": 83, "symmetry": "Eg", "relative_intensity": null, "raman_active": true, "kinetic_energy": "K 68%, O 27%"}, {"frequency_cm-1": 101, "symmetry": "Au (∥ c)", "relative_intensity": 1, "raman_active": false, "kinetic_energy": "K 72%, O 20%"}, {"frequency_cm-1": 101, "symmetry": "Eg", "relative_intensity": null, "raman_active": true, "kinetic_energy": "O 56%, K 32%"}, {"frequency_cm-1": 105, "symmetry": "Ag", "relative_intensity": null, "raman_active": true, "kinetic_energy": "K 78%, O 20%"}, {"frequency_cm-1": 111, "symmetry": "Eu (⊥ c)", "relative_intensity": 5, "raman_active": false, "kinetic_energy": "O 52%, K 41%"}, {"frequency_cm-1": 114, "symmetry": "Eg", "relative_intensity": null, "raman_active": true, "kinetic_energy": "O 65%, K 31%"}, {"frequency_cm-1": 115, "symmetry": "Au (∥ c)", "relative_intensity": 0, "raman_active": false, "kinetic_energy": "O 78%", "motion": "shifts NO₂ groups"}, {"frequency_cm-1": 124, "symmetry": "Eu (⊥ c)", "relative_intensity": 3, "raman_active": false, "kinetic_energy": "K 74%"}, {"frequency_cm-1": 131, "symmetry": "Eg", "relative_intensity": null, "raman_active": true, "kinetic_energy": "K 60%, O 39%"}, {"frequency_cm-1": 135, "symmetry": "Ag", "relative_intensity": null, "raman_active": true, "kinetic_energy": "K 71%, O 27%"}, {"frequency_cm-1": 148, "symmetry": "Au (∥ c)", "relative_intensity": 2, "raman_active": false, "kinetic_energy": "K 53%, O 25%, Ru 19%"}, {"frequency_cm-1": 151, "symmetry": "Eu (⊥ c)", "relative_intensity": 2, "raman_active": false, "kinetic_energy": "O 82%", "motion": "shifts NO₂ groups"}, {"frequency_cm-1": 155, "symmetry": "Ag", "relative_intensity": null, "raman_active": true, "kinetic_energy": "O 66%, K 34%", "motion": "turns NO₂ groups"}, {"frequency_cm-1": 164, "symmetry": "Eg", "relative_intensity": null, "raman_active": true, "kinetic_energy": "O 78%", "motion": "shifts NO₂ groups"}, {"frequency_cm-1": 164, "symmetry": "Eu (⊥ c)", "relative_intensity": 0, "raman_active": false, "kinetic_energy": "O 77%, Ru 15%", "motion": "shifts NO₂ groups"}, {"frequency_cm-1": 174, "symmetry": "Ag", "relative_intensity": null, "raman_active": true, "kinetic_energy": "O 82%", "motion": "shifts NO₂ groups"}, {"frequency_cm-1": 178, "symmetry": "Au (∥ c)", "relative_intensity": 0, "raman_active": false, "kinetic_energy": "O 77%, K 22%", "motion": "turns NO₂ groups"}, {"frequency_cm-1": 184, "symmetry": "Au (∥ c)", "relative_intensity": 3, "raman_active": false, "kinetic_energy": "O 70%, K 17%"}, {"frequency_cm-1": 263, "symmetry": "Eu (⊥ c)", "relative_intensity": 1, "raman_active": false, "kinetic_energy": "O 62%, N 20%, Ru 16%", "motion": "shifts NO₂ groups"}, {"frequency_cm-1": 275, "symmetry": "Au (∥ c)", "relative_intensity": 0, "raman_active": false, "kinetic_energy": "O 60%, N 22%, Ru 16%", "motion": "shifts NO₂ groups"}, {"frequency_cm-1": 295, "symmetry": "Eg", "relative_intensity": null, "raman_active": true, "kinetic_energy": "O 74%, N 24%", "motion": "shifts NO₂ groups"}, {"frequency_cm-1": 297, "symmetry": "Ag", "relative_intensity": null, "raman_active": true, "kinetic_energy": "O 83%, N 17%", "motion": "turns NO₂ groups"}, {"frequency_cm-1": 306, "symmetry": "Eg", "relative_intensity": null, "raman_active": true, "kinetic_energy": "O 83%, N 17%", "motion": "turns NO₂ groups"}, {"frequency_cm-1": 321, "symmetry": "Ag", "relative_intensity": null, "raman_active": true, "kinetic_energy": "O 75%, N 23%", "motion": "shifts NO₂ groups"}, {"frequency_cm-1": 385, "symmetry": "Au (∥ c)", "relative_intensity": 0, "raman_active": false, "kinetic_energy": "O 61%, Ru 21%, N 17%", "motion": "turns NO₂ groups"}, {"frequency_cm-1": 402, "symmetry": "Eu (⊥ c)", "relative_intensity": 0, "raman_active": false, "kinetic_energy": "O 56%, Ru 27%, N 16%"}, {"frequency_cm-1": 538, "symmetry": "Eg", "relative_intensity": null, "raman_active": true, "kinetic_energy": "N 82%, O 18%", "motion": "turns NO₂ groups"}, {"frequency_cm-1": 547, "symmetry": "Ag", "relative_intensity": null, "raman_active": true, "kinetic_energy": "N 84%, O 16%", "motion": "turns NO₂ groups"}, {"frequency_cm-1": 696, "symmetry": "Eu (⊥ c)", "relative_intensity": 1, "raman_active": false, "kinetic_energy": "N 83%", "motion": "turns NO₂ groups"}, {"frequency_cm-1": 698, "symmetry": "Au (∥ c)", "relative_intensity": 0, "raman_active": false, "kinetic_energy": "N 83%", "motion": "turns NO₂ groups"}, {"frequency_cm-1": 828, "symmetry": "Eu (⊥ c)", "relative_intensity": 6, "raman_active": false, "kinetic_energy": "O 77%, N 22%", "motion": "bends NO₂ groups"}, {"frequency_cm-1": 830, "symmetry": "Au (∥ c)", "relative_intensity": 3, "raman_active": false, "kinetic_energy": "O 78%, N 21%", "motion": "bends NO₂ groups"}, {"frequency_cm-1": 832, "symmetry": "Eg", "relative_intensity": null, "raman_active": true, "kinetic_energy": "O 78%, N 22%", "motion": "bends NO₂ groups"}, {"frequency_cm-1": 840, "symmetry": "Ag", "relative_intensity": null, "raman_active": true, "kinetic_energy": "O 81%, N 19%", "motion": "bends NO₂ groups"}, {"frequency_cm-1": 1281, "symmetry": "Eu (⊥ c)", "relative_intensity": 61, "raman_active": false, "kinetic_energy": "N 52%, O 48%", "motion": "stretches N–O symmetrically"}, {"frequency_cm-1": 1295, "symmetry": "Au (∥ c)", "relative_intensity": 42, "raman_active": false, "kinetic_energy": "N 52%, O 48%", "motion": "stretches N–O symmetrically"}, {"frequency_cm-1": 1301, "symmetry": "Eg", "relative_intensity": null, "raman_active": true, "kinetic_energy": "N 53%, O 47%", "motion": "stretches N–O symmetrically"}, {"frequency_cm-1": 1331, "symmetry": "Au (∥ c)", "relative_intensity": 25, "raman_active": false, "kinetic_energy": "N 66%, O 34%", "motion": "stretches N–O antisymmetrically"}, {"frequency_cm-1": 1339, "symmetry": "Ag", "relative_intensity": null, "raman_active": true, "kinetic_energy": "N 64%, O 36%", "motion": "stretches N–O antisymmetrically"}, {"frequency_cm-1": 1343, "symmetry": "Eu (⊥ c)", "relative_intensity": 100, "raman_active": false, "kinetic_energy": "N 65%, O 35%", "motion": "stretches N–O antisymmetrically"}, {"frequency_cm-1": 1345, "symmetry": "Eg", "relative_intensity": null, "raman_active": true, "kinetic_energy": "N 64%, O 36%", "motion": "stretches N–O antisymmetrically"}, {"frequency_cm-1": 1402, "symmetry": "Ag", "relative_intensity": null, "raman_active": true, "kinetic_energy": "N 57%, O 43%", "motion": "stretches N–O symmetrically"}]}, "structure": {"cell": {"a": 7.41, "c": 22.289}, "sites": [["K", "6c", 0, 0, 0.1908], ["K", "6c", 0, 0, 0.38], ["Ru", "3a", 0, 0, 0], ["N", "18f", 0.0764, 0.5436, 0.6123], ["O", "18f", 0.0272, 0.7623, 0.7139], ["O", "18f", 0.0218, 0.7501, 0.9028]], "relaxed_in": "r²SCAN", "starting_structure": "a measured one from the Crystallography Open Database"}, "ground_state": {"method": "r²SCAN", "program": "dft", "energy_above_hull_meV_per_atom": 97, "magnetic_order": "none"}, "notes_on_the_results": {"notes": ["The Born charges, as means over directions and each element's atoms, are 1.23 for K, −0.83 for Ru, 1.67 for N and −1.17 for O. A line's dipole needn't follow from the mean Born charges, since their principal values run from 0.81 to 1.64 for K, from 0.19 to 2.48 for N and from −2.28 to −0.42 for O."]}, "run_times": {"this_property": ["r²SCAN DFPT Γ-point phonons, permittivity and Born charges with their ground state (23 atoms, 50 k-points, further k-points of its own for the field's response): 66 s on 16 vCPUs (AMD EPYC)."]}}